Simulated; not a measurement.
{"formula": "Ag2W2O7", "space_group": "P-1", "property": "surface energy and band edges", "of": {"face": "(0 1 1)", "termination": "Ag, with O at 0.85 Å beneath it as cut"}, "method": {"name": "r²SCAN on a slab, with HSE06 for the band edges that are marked so", "program": "dft", "known_error": "In our tests on ten faces, ionisation energies were on average 0.4 eV off in HSE06 and 0.8 in r²SCAN, and up to 1.1 and 1.7 too low (MgO), and seven faces' affinities 0.3 and 0.4 eV off on average, and up to 0.9 and 1.2; the surface energy is untested."}, "notes": ["The cut isn't flat, but goes round some atoms.", "The cut breaks 7.7 Ag–O (2.25 to 2.31 Å) bonds per nm², besides 7.7 Ag–O (2.84 to 2.96 Å) contacts, for the two new faces together.", "The slab is bare and stoichiometric. A learned potential (PET-OMat) chose its cut and starting positions, from which r²SCAN relaxed it, with its middle held. A reconstruction may have been missed.", "The values leave out spin–orbit coupling.", "The remaining notes are on the crystal's structure and ground state.", "r²SCAN puts Cu's and Ag's filled d levels too high, so such a compound's gap is typically 0.8 to 1.5 eV too narrow, and can close."], "caution": "The crystal's structure or ground state is in some doubt; see the notes after the results.", "values": {"surface_energy_J_per_m2": 0.45, "ionisation_energy_eV": 5.5, "electron_affinity_eV": 3.69, "ionisation_energy_hse06_eV": 6.25, "electron_affinity_hse06_eV": 3.39, "gap_at_face_eV": 1.81, "tensile_surface_stress_averaged_over_directions_N_per_m": -1.1, "outer_atoms_move_out_from_slab_middle_A": {"Ag": -0.45}}, "structure": {"cell": {"a": 6.014, "b": 7.084, "c": 7.605, "alpha": 72.55, "beta": 85.53, "gamma": 76.52}, "sites": [["Ag", "2i", 0.2212, 0.2132, 0.2452], ["Ag", "2i", 0.2237, 0.835, 0.539], ["W", "2i", 0.2321, 0.2465, 0.7239], ["W", "2i", 0.2254, 0.7906, 0.046], ["O", "2i", 0.0733, 0.7865, 0.2954], ["O", "2i", 0.1075, 0.1426, 1.0018], ["O", "2i", 0.1654, 0.5052, 0.6983], ["O", "2i", 0.2771, 0.5361, 0.0686], ["O", "2i", 0.2987, 0.9016, 0.8046], ["O", "2i", 0.3424, 0.2271, 0.5051], ["O", "2i", 0.482, 0.816, 0.1536]], "relaxed_in": "r²SCAN", "starting_structure": "a measured one from the Crystallography Open Database", "slab": {"atoms": 66, "thickness_A": 17.4, "surface_cell": {"a": 6.01, "b": 8.7, "gamma": 83.0}}}, "ground_state": {"method": "r²SCAN", "program": "dft", "energy_above_hull_meV_per_atom": 0, "magnetic_order": "none"}, "notes_on_the_results": {"notes": ["Another cut of this face gives 0.48 J/m².", "The remaining notes are on the crystal's structure and ground state.", "The crystal's relaxation moved far from the starting structure."]}, "run_times": {"this_property": ["The learned potential PET-OMat, first guess at the structure, which DFT may not use (22 atoms): 18 s on 4 vCPUs (AMD EPYC).", "The learned potential PET-OMat, screening and relaxations of candidate slabs, 4 runs: from 3.7 min (at most 128 atoms, 1 face) to 21 min (at most 128 atoms, 15 faces) on 16 vCPUs, summing to 38 min.", "r²SCAN relaxation in a fixed cell (44 atoms, 9 k-points, cell with vacuum, 7 steps): 2.3 min on 4 vCPUs (Intel Xeon Platinum 8488C).", "r²SCAN single point, 3 runs: from 12 s (22 atoms, 48 k-points) to 48 s (44 atoms, 12 k-points, cell with vacuum) on 4 vCPUs, summing to 78 s.", "r²SCAN relaxation in a fixed cell, 7 runs (cell with vacuum): from 23 s (44 atoms, 9 k-points, 8 steps) to 59 s (66 atoms, 9 k-points, 9 steps) on 16 vCPUs (AMD EPYC), summing to 4.4 min.", "r²SCAN single point, 7 runs (cell with vacuum): from 17 s (44 atoms, 9 k-points) to 37 s (66 atoms, 12 k-points) on 16 vCPUs (AMD EPYC), summing to 3.0 min.", "r²SCAN single point, 5 runs: from 17 s (22 atoms, 45 k-points) to 33 s (44 atoms, 4 k-points, cell with vacuum) on 4 vCPUs (AMD EPYC), summing to 2.3 min.", "r²SCAN single point with band energies, 4 runs (66 atoms, bands at 20 k-points, cell with vacuum): from 40 s (9 k-points) to 58 s (12 k-points) on 16 vCPUs (AMD EPYC), summing to 3.5 min.", "r²SCAN single point with band energies, 2 runs (22 atoms, bands at 1 k-point): 15 s (30 k-points) and 17 s (36 k-points) on 4 vCPUs (AMD EPYC).", "HSE06 single point with band energies (22 atoms, 36 k-points, bands at 1 k-point): 48 s on 16 vCPUs (AMD EPYC).", "HSE06 single point, 4 runs (44 atoms, 4 k-points, cell with vacuum): 49 to 57 s each on 16 vCPUs (AMD EPYC), summing to 3.5 min.", "Together these used 15 vCPU-hours.", "These runs were for 4 cuts of its faces together."]}}